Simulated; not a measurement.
{"formula": "LiYP4O12", "space_group": "C2/c", "property": "refractive index and optical absorption", "method": {"name": "r²SCAN by independent particles, moved to HSE06's gap, without excitons, local fields, phonons or spin–orbit coupling", "program": "dft", "known_error": "In our tests on 54 crystals with direct gaps over 1.2 eV, it missed the refractive index measured below the gap by 3% on average, while Abbe numbers were about a quarter too high, and absorption near the edge was often only half the measured."}, "notes": ["The onsets share the error of HSE06's gap. In our tests on 19 crystals other than halides to which it gave over 6 eV, HSE06 missed the measured gap, mostly an edge of absorption, by 0.65 eV on average, and was usually too narrow.", "The remaining notes are on the crystal's structure and ground state.", "The gap in r²SCAN is typically 20 to 30% too narrow, by our tests."], "structure": {"cell": {"a": 16.26, "b": 7.025, "c": 9.581, "beta": 126.13}, "sites": [["Li", "4e", 0, 0.2065, 0.25], ["Y", "4e", 0, 0.7028, 0.25], ["P", "8f", 0.1372, 0.0531, 0.615], ["P", "8f", 0.1461, 0.3489, 0.1953], ["O", "8f", 0.0646, 0.0038, 0.4271], ["O", "8f", 0.0703, 0.4149, 0.2244], ["O", "8f", 0.1129, 0.2171, 0.683], ["O", "8f", 0.1279, 0.3833, 0.0261], ["O", "8f", 0.1567, 0.1245, 0.2338], ["O", "8f", 0.2449, 0.0792, 0.6477]], "relaxed_in": "r²SCAN", "starting_structure": "a calculated one from the Materials Project"}, "values": {"refractive_index_at_long_wavelengths": 1.6, "electronic_permittivity": 2.57, "refractive_index_at_589_nm": 1.62, "refractive_index_at_589_nm_by_polarisation": {"along b": 1.6, "perpendicular to the bc plane": 1.61, "along c": 1.63}, "birefringence_at_long_wavelengths": 0.028, "birefringence_at_589_nm": 0.029, "abbe_number": 80, "onset_of_direct_absorption_at_1_per_μm_eV": 8.49, "onset_above_band_gap_eV": 0.36, "onset_of_direct_absorption_at_10_per_μm_eV": 8.78, "direct_absorption_at_589_nm_per_μm": 0, "efficiency_of_an_ideal_solar_cell_0.5_μm_thick_by_direct_absorption_percent": 0.0}, "ground_state": {"method": "r²SCAN", "program": "dft", "energy_above_hull_meV_per_atom": 0, "magnetic_order": "none"}, "notes_on_the_results": {"notes": ["Every transition is moved up by 1.18 eV, which makes the least direct gap 8.15 eV, as in HSE06. The band gap in HSE06 is 8.13 eV, and without phonons nothing is absorbed between the two.", "The transition across r²SCAN's least direct gap, at Γ, is forbidden or nearly so: its Kane energy 2|p|²/m is under 0.01 eV. The first transition at that point whose mean Kane energy is 1 eV or more lies 0.46 eV higher.", "Direct absorption that is under 1 per μm, but can still matter in a thick piece, begins at the least direct gap of 8.15 eV.", "Some polarisation reaches 1 per μm at 8.47 eV, and at 8.61 eV all of them do, a spread of 0.14 eV. The first polarisation lies nearly perpendicular to the ab plane and the last at 4° from a, 81° apart.", "Up to 15 eV, the mean ε₂, smoothed, has a peak of 3.6 at 12.0 eV."]}, "run_times": {"this_property": ["HSE06 single point with band energies (36 atoms, 16 k-points, bands at 4 k-points): 46 s on 16 vCPUs (AMD EPYC).", "r²SCAN single point with independent-particle optics, 2 runs (36 atoms, 45 k-points): 19 s (1 k-point for the optics, 85 empty bands) and 4.5 min (122 empty bands) on 16 vCPUs (AMD EPYC).", "Together these used 90 vCPU-minutes."]}}